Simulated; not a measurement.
{"formula": "La2MgMoO6", "space_group": "P2_1/c", "property": "electronic permittivity and Born charges", "method": {"name": "HSE06 perturbation theory, with the ions held, on the structure from r²SCAN+U (U = 2.7 eV on Mo), in its magnetic order and averaged over that order's domains", "program": "dft", "known_error": "In our tests of HSE06 on 15 magnetic insulators, beside four in which it gave no value or didn't finish, the electronic permittivity was typically 6% from the measured one, and no crystal's mean error was much over 10%, except in two compounds of Eu, whose values were 20 and 51% too high, but no tested crystal had a moment on a 4d or 5d metal."}, "notes": ["The indices and the reflectance, at normal incidence, hold well below the gap and above the vibrations, and the polarisability is by Clausius and Mossotti's relation. A single permittivity is a mean over directions, and the single index and the reflectance follow from the mean electronic permittivity. The principal indices are listed lowest first, and the birefringence is their spread.", "Tensors have x along a and y in the plane of a and b, and a Born tensor is that of the atom at its site's listed position, with a row for each direction of the field. An element's sites are numbered in the structure's order.", "The structure's stability wasn't tested in HSE06.", "The remaining notes are on the crystal's structure and ground state.", "The gap in r²SCAN+U may be too narrow, but a U on Mo or W can also open a gap in a crystal that is really a metal.", "r²SCAN+U can choose the wrong magnetic order, or give one to a crystal that really has none."], "structure": {"cell": {"a": 5.643, "b": 5.705, "c": 9.675, "beta": 125.12}, "sites": [["La", "4e", 0.2356, 0.0417, 0.7477], ["Mg", "2a", 0, 0, 0], ["Mo", "2d", 0.5, 0, 0.5], ["O", "4e", 0.1556, 0.2099, 0.4508], ["O", "4e", 0.25, 0.7159, 0.4536], ["O", "4e", 0.342, 0.0222, 0.2538]], "relaxed_in": "r²SCAN+U (U = 2.7 eV on Mo)", "starting_structure": "a calculated one from the Alexandria database"}, "values": {"electronic_permittivity": 4.6, "refractive_index": 2.14, "principal_refractive_indices": [2.132, 2.145, 2.156], "birefringence": 0.024, "reflectance_below_the_gap": 0.132, "electronic_polarisability_Å3_per_formula_unit": 16.6, "electronic_permittivity_tensor": [[4.57, 0, 0.04], [0, 4.6, 0], [0.04, 0, 4.63]], "born_charges_e": [{"site": "La", "mean": 4.25, "tensor": [[4.38, 0.24, 0.25], [0.25, 4.25, 0.14], [-0.14, 0.35, 4.11]]}, {"site": "Mg", "mean": 2.47, "tensor": [[2.39, 0.06, -0.19], [-0.14, 2.49, 0.04], [0.11, 0.02, 2.52]]}, {"site": "Mo", "mean": 4.32, "tensor": [[4.0, 0.6, -0.41], [0.96, 4.18, 0.07], [0.27, 0.26, 4.77]]}, {"site": "O1", "mean": -2.47, "tensor": [[-2.78, 0.22, -0.19], [0.18, -2.36, 0.11], [-0.29, 0.05, -2.27]]}, {"site": "O2", "mean": -2.59, "tensor": [[-2.33, -0.54, -0.25], [-0.51, -3.15, -0.51], [-0.24, -0.5, -2.3]]}, {"site": "O3", "mean": -2.58, "tensor": [[-2.46, 0.15, 0.49], [0.12, -2.08, 0.12], [0.48, 0.2, -3.19]]}]}, "ground_state": {"method": "r²SCAN+U", "program": "dft", "energy_above_hull_meV_per_atom": 0, "magnetic_order": "antiferromagnetic"}, "run_times": {"this_property": ["HSE06 single point (40 atoms, 12 k-points, spin-polarised): 11 min on 16 vCPUs (AMD EPYC).", "HSE06 DFPT permittivity and Born charges with their ground state (40 atoms, 12 k-points, further k-points of its own for the field's response, spin-polarised): 17 min on 32 vCPUs (Intel Xeon).", "Together these used 12 vCPU-hours."]}}